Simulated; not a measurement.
{"formula": "CuMg2IrO6", "space_group": "P1", "property": "band gap", "method": {"name": "HSE06, without phonons or spin–orbit coupling", "program": "dft", "known_error": "In our tests on 44 magnetic insulators of 3d metals, HSE06 missed the measured gap, mostly an edge of absorption, by 0.7 eV on average, and was usually too wide."}, "notes": ["Whether the gap is direct is judged in the zone of the magnetic cell, which is twice as large as the crystal's primitive cell and folds its bands.", "HSE06 with spin–orbit coupling isn't set up here for magnets.", "Spin–orbit coupling, which is left out, may change this gap.", "The remaining notes are on the crystal's structure and ground state.", "The ground state's two gaps alone don't show whether spin–orbit coupling has inverted the bands.", "The magnetic orders were compared without spin–orbit coupling, which is strong on Ir, and can change which is lowest.", "r²SCAN can choose the wrong magnetic order, or give one to a crystal that really has none."], "caution": "Some of these results are doubtful; see the notes after them.", "structure": {"cell": {"a": 5.017, "b": 5.126, "c": 5.34, "alpha": 62.77, "beta": 89.77, "gamma": 61.2}, "sites": [["Cu", "1a", 0, 0, 0], ["Mg", "1a", 0.2105, 0.5738, 0.6245], ["Mg", "1a", 0.7255, 0.5607, 0.1397], ["Ir", "1a", 0.5142, 0.9728, 0.5299], ["O", "1a", 0.1367, 0.0785, 0.3122], ["O", "1a", 0.3001, 0.0855, 0.8087], ["O", "1a", 0.4283, 0.4325, 0.3337], ["O", "1a", 0.6041, 0.507, 0.7991], ["O", "1a", 0.7914, 0.8103, 0.312], ["O", "1a", 0.9023, 0.7992, 0.8108]], "relaxed_in": "r²SCAN", "starting_structure": "a calculated one from the Alexandria database"}, "values": {"band_gap_eV": 1.54, "gap_type": "indirect", "least_direct_gap_eV": 1.69, "band_gap_with_spin_orbit_eV": null}, "ground_state": {"method": "r²SCAN", "program": "dft", "energy_above_hull_meV_per_atom": 46, "band_gap_eV": 0.4, "band_gap_with_spin_orbit_eV": 0.16, "magnetic_order": "antiferromagnetic", "kind_of_order_is_decided_in_this_method": false}, "notes_on_the_results": {"notes": ["HSE06 can hold up moments and open a false gap in a compound of a 4d or 5d metal that is really a metal, as many ruthenates and molybdates are.", "The remaining notes are on the crystal's structure and ground state.", "The crystal's relaxation began in space group R3 with 10 atoms in the primitive cell, and didn't keep that symmetry.", "The magnetic order is undecided, since the states that were compared may fill their orbitals differently.", "Against the structure on which the magnetic orders were first compared, the lowest one's relaxation strains the crystal by up to 3.5% and shifts atoms by up to 0.11 Å."]}, "run_times": {"this_property": ["HSE06 single point with band energies (20 atoms, 32 k-points, bands at 2 k-points, spin-polarised): 73 s on 16 vCPUs (AMD EPYC)."]}}